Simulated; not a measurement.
{"formula": "Ca2Bi10O17", "space_group": "P1", "property": "band gap under pressure", "method": {"name": "r²SCAN+rVV10, from cells of slightly less and more volume with the shape and atoms relaxed, at 0 K", "program": "dft", "known_error": "In our tests of r²SCAN on nine mostly stiff crystals without moments, the gap's dE/d ln V was on average 1.0 eV from the measured one and its dE/dP 7 meV per GPa, though a soft crystal's error per GPa can be many times that."}, "notes": ["Its molecules, chains or layers are only weakly bound to one another, so the modulus, and any slope per GPa, is rough.", "The slopes leave out spin–orbit coupling, which can change them.", "The remaining notes are on the crystal's structure and ground state.", "Without spin–orbit coupling, a wide gap in r²SCAN+rVV10 of an oxide of Bi is typically within about 10% of the measured edge of absorption.", "With spin–orbit coupling a gap in r²SCAN+rVV10 is usually too narrow, so it needn't be nearer the real one than the gap without."], "caution": "Some of these results are doubtful; see the notes after them.", "values": {"gap_slope_with_pressure_meV_per_GPa": -93.7, "gap_slope_with_log_volume_eV": 3.56, "least_direct_gap_slope_with_log_volume_eV": null, "hydrostatic_bulk_modulus_GPa": 38.0}, "structure": {"cell": {"a": 7.365, "b": 7.161, "c": 9.818, "alpha": 94.36, "beta": 103.15, "gamma": 104.34}, "sites": [["Ca", "1a", 0, 0, 0], ["Ca", "1a", 0.6227, 0.5106, 0.9799], ["Bi", "1a", 0.2355, 0.1349, 0.6963], ["Bi", "1a", 0.2123, 0.6278, 0.6357], ["Bi", "1a", 0.3117, 0.895, 0.3042], ["Bi", "1a", 0.4164, 0.4034, 0.3036], ["Bi", "1a", 0.5182, 1.0058, 1.0177], ["Bi", "1a", 0.6837, 0.1564, 0.6322], ["Bi", "1a", 0.7681, 0.6712, 0.6896], ["Bi", "1a", 0.8203, 0.8345, 0.3311], ["Bi", "1a", 0.9201, 0.3176, 0.2816], ["Bi", "1a", 1.1359, 0.518, 0.9833], ["O", "1a", 0.0316, 0.8154, 0.6373], ["O", "1a", 0.1451, 0.1606, 0.2268], ["O", "1a", 0.1579, 0.5546, 0.2726], ["O", "1a", 0.2424, 0.8179, 0.0822], ["O", "1a", 0.409, 0.4861, 0.1106], ["O", "1a", 0.2692, 0.1425, 0.9085], ["O", "1a", 0.3324, 0.6226, 0.8504], ["O", "1a", 0.3972, 0.9358, 0.6552], ["O", "1a", 0.5492, 0.3247, 0.7452], ["O", "1a", 0.5547, 0.7815, 0.3839], ["O", "1a", 0.5287, 0.1204, 0.2334], ["O", "1a", 0.7673, 0.5376, 0.3114], ["O", "1a", 0.7396, 0.8422, 0.1142], ["O", "1a", 0.7878, 0.2764, 0.0649], ["O", "1a", 0.8258, 0.0154, 0.7759], ["O", "1a", 0.8816, 0.6788, 0.9007], ["O", "1a", 0.9264, 0.4404, 0.6709]], "relaxed_in": "r²SCAN+rVV10", "starting_structure": "a calculated one from the Alexandria database"}, "ground_state": {"method": "r²SCAN+rVV10", "program": "dft", "energy_above_hull_meV_per_atom": 38, "band_gap_eV": 2.82, "band_gap_with_spin_orbit_eV": 2.61, "magnetic_order": "none"}, "notes_on_the_results": {"notes": ["With 2% less and more volume (steps of 0.02 in ln V), and the shape and atoms relaxed, the pressure changes by +0.84 and −0.68 GPa, which is a bulk modulus of 38.0 GPa. Each 1% of volume changes a by 0.25%, b by 0.20% and c by 0.74%, and the angles too.", "The r²SCAN+rVV10 gap changes by −69 meV when squeezed and by +73 meV when stretched, so dE/d ln V is 3.56 eV and dE/dP is −93.7 meV per GPa.", "The least direct gap changes by −80 meV when squeezed and by +71 meV when stretched. Those make no single slope. The squeezed side alone gives a dE/d ln V of 4.00 eV and the stretched side 3.56, and neither counts as a result.", "The remaining notes are on the crystal's structure and ground state.", "The crystal's relaxation moved far from the starting structure.", "The ground state's band edges weren't searched for again with spin–orbit coupling, so its gap with that may be too wide."]}, "run_times": {"this_property": ["r²SCAN+rVV10 relaxation in a fixed cell, 11 runs (29 atoms, 80 k-points): from 74 s (3 steps) to 3.6 min (8 steps) on 16 vCPUs (AMD EPYC), summing to 30 min.", "r²SCAN+rVV10 single point with band energies, 3 runs (29 atoms, 24 k-points, bands at 54 k-points): 33 to 34 s each on 16 vCPUs (AMD EPYC), summing to 1.7 min.", "Together these used 8.4 vCPU-hours."]}}